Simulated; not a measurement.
{"formula": "Cu2MgSiSeS3", "space_group": "Cm", "property": "Seebeck coefficient against doping and temperature", "of": {"carriers": "electrons"}, "method": {"name": "Boltzmann equation at a constant relaxation time, on r²SCAN's bands with spin–orbit coupling", "program": "The DFT code and BoltzTraP2 26.3.1"}, "notes": ["BoltzTraP2 interpolated the bands from 414 k-points that symmetry leaves distinct, and misses further points near the edges by about 1 meV.", "Each mass is that of one parabolic band with as many electrons and the same conductivity or Seebeck coefficient.", "The values without an axis are for grains of all orientations side by side. In so low a symmetry the axes are the conductivity's principal ones, which are found anew at each doping and temperature.", "While one sign of carrier conducts, the coefficient depends on how the relaxation time changes with energy, and not on its length. The second set of values has scattering in proportion to the density of states, which in doped crystals missed measurements by more, nearly always falling short, and sometimes had the wrong sign.", "Doping only moves the Fermi level in the static crystal's bands, which is crude at 10²¹ per cm³. Phonon drag and polarons are left out, and whether the crystal can be so doped or so heated isn't calculated.", "The remaining notes are on the crystal's structure and ground state.", "r²SCAN puts Cu's and Ag's filled d levels too high, so such a compound's gap is typically 0.6 to 1.1 eV too narrow, and can close."], "caution": "Some of these results are doubtful; see the notes after them.", "structure": {"cell": {"a": 7.73, "b": 7.718, "c": 6.441, "beta": 126.28}, "sites": [["Cu", "4b", 0, 0.236, 0], ["Mg", "2a", 0.4921, 0, 0.4727], ["Si", "2a", 0.9837, 0, 0.4826], ["Se", "2a", 0.3494, 0, 0.746], ["S", "2a", 0.8867, 0, 0.7336], ["S", "4b", 0.3639, 0.2769, 0.234]], "relaxed_in": "r²SCAN", "starting_structure": "a calculated one from the Open Quantum Materials Database"}, "values": {"net_doping_per_cm3": [1e+18, 1e+19, 1e+20, 1e+21], "seebeck_coefficient_microvolt_per_K": {"300 K": [-322, -143, -42, -56], "600 K": [-419, -230, -106, -101], "900 K": [-512, -321, -183, -134]}, "seebeck_coefficient_with_scattering_by_density_of_states_microvolt_per_K": {"300 K": [-268, -99, -7, 8], "600 K": [-355, -167, -21, 42], "900 K": [-415, -222, -55, 41]}, "seebeck_coefficient_by_axis_microvolt_per_K": {"best conducting": {"300 K": [-325, -147, -49, -56], "600 K": [-427, -239, -113, -103], "900 K": [-522, -331, -190, -137]}, "second": {"300 K": [-319, -140, -39, -53], "600 K": [-413, -224, -102, -93], "900 K": [-503, -313, -175, -142]}, "third": {"300 K": [-320, -141, -35, -60], "600 K": [-416, -226, -100, -106], "900 K": [-506, -315, -181, -120]}}, "conductivity_over_relaxation_time_1e18_per_ohm_m_s": {"300 K": [0.1, 0.98, 7.4, 41], "600 K": [0.091, 0.88, 6.9, 38], "900 K": [0.075, 0.73, 5.9, 35]}, "conductivity_over_relaxation_time_by_axis_1e18_per_ohm_m_s": {"best conducting": {"300 K": [0.11, 1.1, 9.5, 51], "600 K": [0.1, 1.0, 8.8, 49], "900 K": [0.09, 0.88, 7.5, 46]}, "second": {"300 K": [0.1, 0.97, 6.8, 38], "600 K": [0.089, 0.85, 6.3, 34], "900 K": [0.07, 0.68, 5.3, 31]}, "third": {"300 K": [0.091, 0.86, 5.9, 35], "600 K": [0.079, 0.76, 5.5, 32], "900 K": [0.064, 0.62, 4.8, 29]}}, "fermi_level_above_the_conduction_band_bottom_eV": {"300 K": [-0.03, 0.05, 0.25, 0.5], "600 K": [-0.12, 0.01, 0.22, 0.47], "900 K": [-0.25, -0.06, 0.16, 0.44]}, "conductivity_mass_in_electron_masses": {"300 K": [0.28, 0.29, 0.38, 0.69], "600 K": [0.31, 0.32, 0.41, 0.74], "900 K": [0.38, 0.39, 0.48, 0.8]}, "seebeck_mass_in_electron_masses": {"300 K": [0.26, 0.26, 0.31, 1.9], "600 K": [0.28, 0.29, 0.42, 1.8], "900 K": [0.38, 0.4, 0.59, 1.7]}, "highest_power_factor_over_relaxation_time_1e10_W_per_m_K2_s": {"300 K": 13, "600 K": 39, "900 K": 63}, "doping_at_that_power_factor_per_cm3": {"300 K": 1e+21, "600 K": 1e+21, "900 K": 1e+21}, "seebeck_coefficient_at_that_power_factor_microvolt_per_K": {"300 K": -56, "600 K": -101, "900 K": -134}, "with_a_coefficient_of_at_least_100_microvolt_per_K": {"highest_power_factor_over_relaxation_time_1e10_W_per_m_K2_s": {"300 K": 2.0}, "doping_at_that_power_factor_per_cm3": {"300 K": 1e+19}, "seebeck_coefficient_at_that_power_factor_microvolt_per_K": {"300 K": -138}}, "gap_of_these_bands_eV": 1.88}, "ground_state": {"method": "r²SCAN", "program": "dft", "energy_above_hull_meV_per_atom": 15, "magnetic_order": "none"}, "notes_on_the_results": {"notes": ["The bands have a gap of 1.88 eV, against a gap of 1.89 eV without spin–orbit coupling.", "Within 0.3 eV of their bottom, the conduction bands have minima at Γ (one valley).", "The highest power factor is sought among the dopings of 10¹⁷ to 10²¹ per cm³ that give the coefficient the carriers' own sign, and leave the Fermi level within 0.5 eV of the gap. At 300, 600 and 900 K it is still rising at one of those limits. At 300 K its coefficient is under 100 μV/K in size, so the carriers' own conduction of heat would leave a poor thermoelectric."], "on_the_method": {"known_error": "In our only tests with gaps over 1 eV in r²SCAN, on three oxides and TiCoSb, whose gaps reach 2.2 eV, it fell short of all 14 measured coefficients, typically by a third."}}, "run_times": {"this_property": ["r²SCAN+SOC single point with band energies, 3 runs (8 atoms, 60 k-points): from 20 s (bands at 72 k-points) to 46 s (bands at 284 k-points) on 16 vCPUs (AMD EPYC), summing to 86 s.", "BoltzTraP2, band interpolation and Boltzmann transport (8 atoms, 18 bands, 414 irreducible k-points): 9 s on 4 vCPUs (Intel Xeon).", "BoltzTraP2, band interpolation and search for valleys (8 atoms, 18 bands, 414 irreducible k-points): 5 s on 4 vCPUs (Intel Xeon).", "Together these used 24 vCPU-minutes."]}}